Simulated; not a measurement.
{"property": "XPS core-level shifts at a defect", "host": "hexagonal La₂O₃", "formula": "La2O3", "space_group": "P-3m1", "defect": "F on a site of O next to Ge on a site of La", "symbol": "F_O–Ge_La(0)", "charge": 0, "series": ["Core-level shifts of F in hexagonal La₂O₃", "Core-level shifts of Ge in hexagonal La₂O₃", "Core-level shifts of the host's atoms around a guest on a site of O next to Ge on a site of La in hexagonal La₂O₃"], "method": "Every value is calculated by DFT, and not measured, in the plane-wave PAW program VASP 6.6.1. The cell has 120 sites, on a lattice from r²SCAN in our DFT code, with one mean-value k-point, a cutoff of 410 eV, a finer grid for the density than usual and the PAW files F, Ge_d_GW, La and O. The start is the lowest state of this charge in an earlier search of many sites, shapes and spins, in r²SCAN and HSE06. Its relaxation is in the meta-GGA r²SCAN, as a closed shell. That state's bonds, charges and core levels are used to choose at most three atoms, within 5.5 Å of the defect. On that structure, r²SCAN, the screened hybrid HSE06 and the GGA PBEsol give each one's binding energy as the difference of two total energies (ΔSCF), without and with a whole core hole. Its electron leaves the cell, the valence electrons relax, and the atoms and the other core electrons are held. The hole has no spin, and there is no spin–orbit coupling. Such an energy holds a constant of the PAW file, so only its shift is given, from a reference in the same supercell. Our own code aligns each cell with the perfect one by its far atoms' core levels, and takes out the potential of a charged defect's images, as Kumagai and Oba's point charges (Phys. Rev. B 89, 195205) in the crystal's calculated static permittivity. Bader charges are from critic2, with the smooth valence density summed in the whole density's basins, so they can differ from all-electron ones. The warm-ups start from neutral atoms' density, which in a charged cell draws a harmless warning from VASP's mixer (BRMIX).", "definitions": "A positive shift is to a higher binding energy. It's that between two peaks of one sample, with one Fermi level, in the limit of few defects. A defect that moves the Fermi level also moves all the peaks together, which isn't counted. A charged defect's own potential is counted, with no screening by free carriers or by a nearby defect of the other sign. The initial-state part is from the Kohn–Sham core level in the ground state, and the screening part is the rest, which is negative where the electrons screen the hole better than at the reference. The final state is the one that an SCF with a closed shell reached, and there are no satellites, widths or intensities. Few atoms lie beside a dilute defect, so a shift doesn't show that its peak could be seen. A small v is a vacancy.", "lab_check": "This method missed its lab check, whose mark was a mean miss of 25%. On 36 shifts of a host's atom with one or two known bonds changed, r²SCAN's mean miss was 0.63 eV, or 56% of the measured shifts' mean size (59% in HSE06 and 52% in PBEsol). Of the 34 that were measured at 0.3 eV or more, it gave 33 the right sign and 1 almost no shift, but it gave the smaller shift of Si–H in silicon the wrong sign. All are lines of O, C, Si, Ge or As, so no metal's line was checked, and none was measured at a lone defect in a bulk crystal. They are of the same bond at a surface, at an interface or in a film, where its strain, screening and charge differ. Our shift was too large in 13 of the 14 where our defect was charged (mostly O–H), and too small in 15 of the 22 where it was neutral. On 6 shifts between two forms of a guest, mostly in heavily doped or implanted samples, r²SCAN's mean miss was 2.55 eV (89%), with every sign right. Most of that miss is from two shifts in SiO₂ between forms of opposite charge, which it made about 2.5 times too large.", "known_error": "In our tests in r²SCAN, a cell about twice as large moved 35 shifts at 16 charged defects by a mean 0.02 eV (1.5% of their mean size) and at most 0.08, and 12 shifts at 6 neutral ones by a mean 0.04 eV (6%) and at most 0.15, at a deep defect in silicon. A cutoff of 600 eV with harder PAW files for the light elements moved 20 shifts by a mean 0.01 eV (0.7%). Like atoms' core levels in the perfect cells differ by up to 0.04 eV, and mostly by under 0.01, so a shift of under 0.1 eV means little. Searching 61 defects again, with three times the random moves, found a lower state at 7 of their 183 stable charges (4%).", "lines": [{"line": "F 1s", "atom": "F1", "which": "the defect's own F", "neighbours_in_r²SCAN": "3 La at 2.46 to 2.50 Å, 3 O at 2.81 to 3.09 Å and 1 Ge at 3.05 Å", "Bader_charge_in_r²SCAN_e": -0.83, "against": "the line of F_O(+1) in the same crystal", "shift_eV": {"r²SCAN": -0.65, "HSE06": -0.63, "PBEsol": -0.55}, "agreement_between_methods": "The three methods agree on the sign. They span 0.10 eV, or 16% of their mean size.", "parts_in_r²SCAN_eV": {"initial_state": -0.65, "screening": 0.0}, "alignment_and_images_included_in_r²SCAN_eV": -0.25, "reference_sites_in_r²SCAN": [{"neighbours": "6 La at 2.81 to 2.82 Å and 6 O at 3.07 to 3.08 Å", "Bader_charge_e": -0.86}]}, {"line": "Ge 2p", "atom": "Ge2", "which": "the defect's own Ge", "neighbours_in_r²SCAN": "3 O at 1.91 to 2.06 Å", "Bader_charge_in_r²SCAN_e": 1.23, "against": "the line of Ge_La(+1) in the same crystal", "shift_eV": {"r²SCAN": -1.24, "HSE06": -1.25, "PBEsol": -1.13}, "agreement_between_methods": "The three methods agree on the sign. They span 0.12 eV, or 10% of their mean size.", "parts_in_r²SCAN_eV": {"initial_state": -1.01, "screening": -0.23}, "alignment_and_images_included_in_r²SCAN_eV": -0.08, "reference_sites_in_r²SCAN": [{"neighbours": "4 O at 1.77 to 1.82 Å", "Bader_charge_e": 2.36}]}, {"line": "O 1s", "atom": "O5", "which": "the O whose bonds the defect changes most, or one of several such, which is on or near a site of its own, 2.1 Å from the nearest part of the defect", "neighbours_in_r²SCAN": "1 Ge at 2.06 Å and 5 La at 2.63 to 2.90 Å", "Bader_charge_in_r²SCAN_e": -1.4, "against": "the line of O on the same kind of site in the perfect crystal", "shift_eV": {"r²SCAN": 0.62, "HSE06": 0.62, "PBEsol": 0.57}, "shift_from_the_mean_line_of_all_its_sites_eV": {"r²SCAN": 0.36, "HSE06": 0.35, "PBEsol": 0.31}, "agreement_between_methods": "The three methods agree on the sign. They span 0.05 eV, or 8% of their mean size.", "parts_in_r²SCAN_eV": {"initial_state": 0.58, "screening": 0.04}, "alignment_and_images_included_in_r²SCAN_eV": -0.12, "reference_sites_in_r²SCAN": [{"is_this_atom's": true, "share": 0.33, "neighbours": "6 La at 2.73 Å", "Bader_charge_e": -1.44, "shift_from_the_mean_eV": -0.27}, {"share": 0.67, "neighbours": "4 La at 2.37 to 2.45 Å", "Bader_charge_e": -1.37, "shift_from_the_mean_eV": 0.13}]}], "structure_in_r²SCAN": {"shape": "One F lies on a 4-fold site of O, with 3 La at 2.46 to 2.50 Å, 3 O at 2.81 to 3.09 Å and 1 Ge at 3.05 Å. One Ge lies 0.70 Å from a 7-fold site of La, with 3 O at 1.91 to 2.06 Å. Those two atoms are 3.05 Å apart. Of the host's other atoms, these have drawn together: La–O from 3.68 to 2.69 Å. The site of O that holds F is of kind 2 of 2, which has 4 La at 2.37 to 2.45 Å in the perfect crystal.", "largest_force_eV_per_Å": 0.03, "triplet_above_the_closed_shell_at_this_structure_and_k_point_eV": 3.4, "nearest_and_most_shifted_atoms": {"columns": "atom, x, y and z (Å from the defect's middle), Bader charge (e), and initial-state shift (eV; F 1s, Ge 2p, La 3d and O 1s) from its own site in the perfect crystal, or for one of the defect's own atoms from its reference", "rows": ["F1 -1.244 -0.717 0.517 -0.83 -0.65", "Ge2 1.244 0.717 -0.517 +1.23 -1.01", "O3 2.429 -0.388 0.487 -1.36 +0.54", "O4 0.881 2.296 0.493 -1.36 +0.52", "O5 2.761 1.603 -1.589 -1.40 +0.58", "La6 -3.255 0.489 -0.244 +2.12 +0.17", "La7 -1.201 -3.069 -0.230 +2.12 +0.17", "La8 -1.349 -0.751 3.020 +2.11 +0.14", "O9 -3.205 0.405 2.183 -1.37 +0.02", "O10 -1.259 -2.963 2.222 -1.37 +0.03", "O11 -3.136 -1.810 -1.664 -1.44 +0.09", "O12 -1.591 1.748 -1.774 -1.41 -0.26", "O13 0.715 -2.288 -1.759 -1.41 -0.25", "La14 0.644 2.637 -3.192 +2.09 +0.11", "La15 2.645 -0.789 -3.231 +2.09 +0.10", "O16 0.697 0.353 -3.877 -1.37 -0.01", "O17 0.652 0.378 3.175 -1.36 -0.27", "La18 -3.255 2.704 -3.228 +2.09 -0.33", "La19 0.706 -4.190 -3.253 +2.09 -0.29"]}, "references": {"F_O(+1)": "One F lies on a 6-fold site of O, with 6 La at 2.81 to 2.82 Å and 6 O at 3.07 to 3.08 Å. The site of O that holds F is of kind 1 of 2, which has 6 La at 2.73 Å in the perfect crystal.", "Ge_La(+1)": "One Ge lies 0.79 Å from a 7-fold site of La, with 4 O at 1.77 to 1.82 Å."}, "primitive_cell_Å": ["3.9352 0.0000 0.0000", "-1.9676 3.4080 0.0000", "0.0000 0.0000 6.1270"], "supercell_matrix": [[2, 4, 0], [2, -2, 0], [-1, -2, -2]], "nearest_image_Å": 13.6}, "run_times": ["r²SCAN relaxation in VASP, with core levels and a triplet's single point, 3 runs (120 atoms): 2,466 to 4,885 s each on 16 vCPUs (AMD EPYC).", "r²SCAN relaxation of the perfect cell in VASP, with core levels (120 atoms): 924 s on 16 vCPUs (AMD EPYC).", "r²SCAN single point in VASP, for Bader charges, with no result: 3,294 s on 16 vCPUs (AMD EPYC).", "r²SCAN single point in VASP, and its Bader charges in critic2 (120 atoms): 334 s on 32 vCPUs (AMD EPYC).", "r²SCAN single point in VASP, and its Bader charges in critic2, 3 runs (120 atoms): 813 to 2,421 s each on 16 vCPUs (AMD EPYC, Intel Xeon).", "r²SCAN single points without a core hole and with each, in VASP, from a semilocal warm-up, 4 runs (120 atoms): 1,493 to 2,287 s each on 16 vCPUs (AMD EPYC).", "HSE06 single point without a core hole, in VASP, from a semilocal warm-up, 4 runs (120 atoms): 1,263 to 2,018 s each on 16 vCPUs (AMD EPYC, Intel Xeon).", "HSE06 single point with a core hole, in VASP, from a semilocal warm-up, 7 runs (120 atoms): 1,311 to 2,080 s each on 16 vCPUs (AMD EPYC).", "PBEsol single points without a core hole and with each, in VASP, from a semilocal warm-up, 4 runs (120 atoms): 292 to 1,290 s each on 16 vCPUs (AMD EPYC).", "PBEsol single point without a core hole, in VASP, from a semilocal warm-up (120 atoms): 240 s on 16 vCPUs (AMD EPYC)."]}